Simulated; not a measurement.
{"formula": "NiMnSe4", "space_group": "P2/m", "property": "relaxed structure and formation energy", "method": {"name": "r²SCAN+rVV10", "program": "dft", "known_error": "On layered crystals in our tests, it missed measured formation enthalpies by 0.08 eV per atom and volumes by 1.9% on average. Its competing phases and elements may have used any of our builds. Put on one zero, their energies agreed within 0.13 meV per atom in nine of ten, but about one magnetic run in fifty ended in another state."}, "notes": ["A learned potential took the relaxation's first steps, and DFT finished it. No distortion of lower symmetry was looked for, except any that an order of spins or orbitals brings, so the crystal may be unstable against one.", "The hull is built from a list of measured and predicted phases of these elements, in the same method. Most of those were relaxed by a learned potential and then loosely by DFT, which in a few left the potential's cell as it was.", "In our tests the cohesive energies of 22 transition metals missed by 0.4 eV per atom on average, and a compound carries its elements' errors in proportion.", "The states at the Fermi level are averaged over about 0.1 eV.", "A label such as Se1 counts that element's sites, in the structure's order.", "Our list of phases has no other structure of this formula, so none was compared.", "Without a U, r²SCAN+rVV10 can turn an insulating sulfide or selenide with moments into a metal, as r²SCAN did GaV₄S₈ in our tests, though most such metals had no gap in HSE06 either.", "r²SCAN+rVV10 can give a metal moments that are too large, or that the real one lacks, and can choose the wrong order."], "caution": "Some of these results are doubtful; see the notes after them.", "values": {"formation_energy_eV_per_atom": -0.48, "energy_above_hull_meV_per_atom": 35, "cohesive_energy_eV_per_atom": 3.68, "band_gap_eV": 0.0, "states_at_fermi_level_per_eV_per_atom": 0.31, "unenhanced_sommerfeld_coefficient_mJ_per_K2_per_mol_of_atoms": 0.72, "density_g_per_cm3": 6.08, "volume_Å3_per_atom": 19.54, "magnetic_order": "ferromagnetic", "kind_of_order_is_decided_in_this_method": false, "net_moment_μB_per_formula_unit": 3.16, "dimensions_of_bonding": 2, "is_polar": false, "nearest_neighbours_Å": {"Ni–Se": 2.39, "Mn–Se": 2.46}, "neighbours": {"Ni": "6 Se (4 at 2.39 and 2 at 2.42 Å) [NiSe₆ octahedron, angles 84 to 96°]", "Mn": "6 Se (2 at 2.46 and 4 at 2.48 Å) [MnSe₆ octahedron, angles 85 to 95°]", "Se1": "1 Ni at 2.42 Å and 2 Mn at 2.48 Å", "Se2": "2 Ni at 2.39 Å and 1 Mn at 2.46 Å"}, "shortest_distances_of_other_pairs_Å": {"Ni–Mn": 3.56, "Ni–Ni": 3.56, "Mn–Mn": 3.56}, "lowest_mixture_of_other_formulas": [{"formula": "MnSe2", "space_group": "P-3m1", "share_of_atoms": 0.5, "formation_energy_eV_per_atom": -0.685, "structure_is_by_analogy": true}, {"formula": "NiSe2", "space_group": "Pa-3", "share_of_atoms": 0.5, "formation_energy_eV_per_atom": -0.346, "structure_is_from": "the Materials Project"}], "energy_above_that_mixture_meV_per_atom": 35}, "structure": {"cell": {"a": 5.348, "b": 3.559, "c": 6.16, "beta": 90.33}, "sites": [["Ni", "1a", 0, 0, 0], ["Mn", "1f", 0, 0.5, 0.5], ["Se", "2m", 0.2529, 0, 0.328], ["Se", "2n", 0.2374, 0.5, 0.8439]], "relaxed_in": "r²SCAN+rVV10", "before_relaxation": {"source": "a calculated one from the Alexandria database", "space_group": "P2/m", "cell": {"a": 5.473, "b": 3.573, "c": 6.194, "beta": 91.6}, "sites": [["Ni", "1a", 0, 0, 0], ["Mn", "1f", 0, 0.5, 0.5], ["Se", "2m", 0.2449, 0, 0.3351], ["Se", "2n", 0.2303, 0.5, 0.8422]]}}, "notes_on_the_results": {"notes": ["Through its 6 Se, Ni shares edges with 2 Ni and 4 Mn. Through its 6 Se, Mn shares edges with 4 Ni and 2 Mn.", "The strongest bonds, judged by their lengths, form layers, and the shortest contact between those is Se–Se at 3.38 Å.", "The formation energy is relative to ferromagnetic fcc Ni, antiferromagnetic δ-Mn (lower in r²SCAN+rVV10 than its usual form) and trigonal Se.", "The MnSe₂ in the mixture lies 50 meV per atom below a measured form, which is in space group Pa-3 (COD 1010097).", "The magnetic order is undecided, since the lowest states are too close to rank with confidence."]}, "run_times": {"relaxation_and_ground_state": ["The learned potential PET-OMat, first guess at the structure, which DFT may not use (6 atoms): 7 s on 4 vCPUs (Intel Xeon).", "r²SCAN+rVV10 single point, 3 runs (6 atoms, spin-polarised): from 12 s (90 k-points) to 15 s (280 k-points, light settings) on 4 vCPUs (AMD EPYC), summing to 41 s.", "r²SCAN+rVV10 single point, 16 runs (spin-polarised, light settings): from 7 s (6 atoms, 320 k-points) to 40 s (24 atoms, 120 k-points) on 16 vCPUs (AMD EPYC), summing to 3.1 min.", "r²SCAN+rVV10 relaxation, 4 runs (spin-polarised): from 19 s (6 atoms, 320 k-points, 8 steps) to 72 s (12 atoms, 360 k-points, 5 steps) on 16 vCPUs (AMD EPYC), summing to 2.9 min.", "r²SCAN+rVV10 single point with band energies (6 atoms, 720 k-points, bands at 497 k-points, spin-polarised): 23 s on 16 vCPUs (AMD EPYC).", "Together these used 1.8 vCPU-hours."]}}